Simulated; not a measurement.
{"formula": "BaAg2GeSe4", "space_group": "I222", "property": "Pockels effect", "method": {"name": "r²SCAN perturbation theory for χ⁽²⁾, the Raman tensors and the Born charges, and r²SCAN+rVV10 finite displacements for the vibrations at Γ, in a clamped cell at 0 K and at low optical frequency", "program": "The DFT code, with our own scripts for combining those by Veithen, Gonze and Ghosez's formula", "known_error": "The error of these figures isn't known, since our tests against measurement counted no such run."}, "notes": ["The remaining notes are on the crystal's structure and ground state.", "r²SCAN+rVV10 puts Cu's and Ag's filled d levels too high, so such a compound's gap is typically 0.6 to 1.1 eV too narrow, and can close."], "caution": "Some of these results are doubtful; see the notes after them.", "structure": {"cell": {"a": 7.05, "b": 7.276, "c": 8.221}, "sites": [["Ag", "4i", 0, 0, 0.3148], ["Ba", "2b", 0.5, 0, 0], ["Ge", "2d", 0, 0.5, 0], ["Se", "8k", 0.1927, 0.3081, 0.8377]], "relaxed_in": "r²SCAN+rVV10", "starting_structure": "a measured one from the Crystallography Open Database"}, "values": {"largest_r_pm_per_V": null, "largest_n3r_pm_per_V": null, "largest_n3r_over_the_permittivity_along_the_field_pm_per_V": null}, "ground_state": {"method": "r²SCAN+rVV10", "program": "dft", "energy_above_hull_meV_per_atom": 0, "magnetic_order": "none"}, "notes_on_the_results": {"notes": ["This run failed a check, so its figures are only in these notes, as calculated, and aren't given as values. In r²SCAN+rVV10 the least direct gap is only 0.39 eV, under our limit of 0.7 eV, below which a response of third order depends strongly on the gap, and may not be converged.", "The electrons' response keeps r²SCAN's own gap, which is about 0.4 eV on its k-mesh, though a mesh can miss the band edges. The cell is clamped, as above its acoustic resonances, so the part that a piezoelectric strain adds is left out.", "r in pm/V, with its electrons' and its ions' parts in brackets, and x, y and z along a, b and c: r₄₁ = −5.12 (−2.27, −2.85), r₅₂ = −5.09 (−2.10, −2.99), r₆₃ = −3.30 (−1.87, −1.42), and symmetry gives the rest.", "The largest coefficient for any polarisation of the light and direction of the field is 5.40 pm/V, for light polarised at θ = 48° from z and φ = 46° from x, and a field at θ = 70° from z and φ = 44° from x. The clamped permittivity along that field is 12.7.", "Of that coefficient, taken as positive, the electrons give +2.40 pm/V and the ions +3.00. The ions' largest parts come from the vibrations at 52 cm⁻¹ (+1.26 pm/V, with its kinetic energy 78% on Ag and 14% on Se) and 66 cm⁻¹ (+0.94 pm/V, with 48% on Ag, 31% on Se and 16% on Ba).", "The electrons' refractive index n at low frequency is 2.786 for light polarised along a, 2.681 along b and 2.528 along c. A field E changes the refractive index n by −n³rE/2.", "The product n³r reaches 100 pm/V, for about the same light and field as r.", "The ratio of n³r to the clamped permittivity along the field reaches 8.17 pm/V, for light polarised at θ = 55° from z and φ = 49° from x, and a field at θ = 57° from z and φ = 31° from x. There n is 2.654, the clamped permittivity is 11.8, and r is 5.17 pm/V, of which the electrons give +2.40 pm/V and the ions +2.77. The ions' largest parts come from the vibrations at 52 cm⁻¹ (+1.35 pm/V, with its kinetic energy 78% on Ag and 14% on Se) and 66 cm⁻¹ (+0.55 pm/V, with 48% on Ag, 31% on Se and 16% on Ba)."]}, "run_times": {"this_property": ["r²SCAN DFPT Raman tensors and χ⁽²⁾ with their ground state (8 atoms, 4×4×4 k-mesh, 7×7×7 k-mesh for the density and further k-points of its own for the field's response): 5.1 min on 16 vCPUs (AMD EPYC).", "r²SCAN+rVV10 finite-difference Γ-point phonons with their ground state (8 atoms, 192 k-points): 1.7 min on 16 vCPUs (AMD EPYC).", "r²SCAN DFPT permittivity and Born charges with their ground state (8 atoms, 192 k-points, further k-points of its own for the field's response): 75 s on 16 vCPUs (AMD EPYC).", "Together these used 2.1 vCPU-hours."]}}